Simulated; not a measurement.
{"molecule": "Pd(allyl)", "what": "The cross section and rate for the ionisation of (allyl)palladium by electrons, with its polarisability, in the gas", "formula": "C3H5Pd", "ligands": {"allyl": "allyl"}, "about": "Each species is calculated as one molecule in vacuum, in its lowest form found. Molecules are chosen to fill series, and some have never been made.", "series": ["The ions of M(allyl), in the gas", "The ions of PdX, in the gas"], "method": {"structure": "The lowest form found of the neutral, a doublet, from starts that the learned potential OrbMol-v2 proposed. It was relaxed in ωB97X-D3(BJ), in PySCF.", "cross_section": "The binary-encounter-Bethe (BEB) model of Kim and Rudd (Phys. Rev. A 50, 3954), a formula with no fitted constant, on the binding and kinetic energies of Hartree–Fock orbitals from PySCF 2.15.1. Those are in def2-TZVP. The level with the largest share (97%) of the orbital that ωB97X-D3(BJ)'s ion lacks is moved to ωB97M-V's vertical ionisation energy, as is any that lies above that, and the others keep Hartree–Fock's energies, which are often too deep. The rates depend strongly on those levels, so they're rougher than the peak. It's the total over all the ions that a collision gives, but leaves out excitation followed by autoionisation. Orbitals of like energies are listed together. Atoms beyond Ne have that basis uncontracted, and SBKJC core potentials, after Huo and Kim (Chem. Phys. Lett. 319, 576). Ionisation from those cores is left out.", "on_G₀W₀'s_levels": "The same sum, on ωB97X-D3(BJ)'s orbitals in that basis, with their binding energies from PySCF's G₀W₀ (density-fitted, by analytic continuation), and with no level moved. Each estimates a band of the photoelectron spectrum, without spin–orbit coupling, though beyond about 20 eV a real band often breaks up into satellites. Levels that DFT puts deeper than 40 eV only keep DFT's energies, and are marked so. A level's make-up is Löwdin's, in the free atoms' orbitals. Each spin has levels of its own, which only roughly stand for the ion's multiplets.", "dipole_and_polarisability": "ωB97M-V without its VV10 term, in PySCF, with all electrons in x2c-TZVPPall and diffuse functions. The polarisability is the electronic part alone, from the dipole in small static fields."}, "checks_against_measurements": ["On 1 measured peak cross section of a transition metal's compound, BEB on Hartree–Fock's levels is off by 0.30 Å² (2.0%), but that is too few to judge. BEB on G₀W₀'s levels is off by 9.7%.", "The rates, and the cross sections away from the peak, aren't checked.", "On 23 measured first photoelectron bands of transition metals' compounds (mostly closed shells), G₀W₀ is off by a mean of 0.25 eV (2.6%) and at most 0.7 eV, which passes the limit of 5% that was set beforehand. Their deeper levels aren't checked.", "On 16 measured polarisabilities (of hydrides, halides, three metallocenes and OsO4), ωB97M-V is off by a mean of 0.31 Å³ (3.6%), which passes the limit of 6% that was set beforehand, as do its trends. It had no case like this one, so this counts as unchecked."], "vertical_ionisation_energy_eV": {"ωB97M-V": 6.48, "PBE0-D3(BJ)": 6.51, "r²SCAN-D4": 6.49, "B2GP-PLYP-D3(BJ)": 6.34, "CCSD(T)": 6.37}, "Hartree–Fock_orbitals_[binding_eV,kinetic_eV,electrons]": [[7.0, 42.0, 1, "moved to the ionisation energy"], [8.3, 51.4, 1], [9.3, 61.2, 1], [10.0, 67.6, 1], [10.4, 79.4, 2], [10.8, 80.1, 3], [11.0, 81.4, 1], [12.1, 42.2, 1], [12.3, 67.3, 1], [12.4, 36.5, 1], [14.2, 32.5, 3], [14.5, 35.4, 1], [15.9, 32.1, 2], [17.6, 28.6, 2], [20.5, 32.6, 2], [24.1, 37.5, 1], [25.0, 38.5, 1], [29.0, 39.7, 2], [66.8, 70.0, 4], [68.2, 70.2, 2], [106.5, 44.5, 2], [305.3, 435.9, 6]], "BEB_cross_section_Å²": {"8 eV": 0.235, "10 eV": 0.695, "12 eV": 1.5, "15 eV": 3.13, "20 eV": 5.97, "30 eV": 9.96, "50 eV": 13.2, "70 eV": 13.9, "100 eV": 13.7, "200 eV": 11.1, "500 eV": 6.65, "1000 eV": 4.07}, "its_peak": {"eV": 76, "Å²": 14.0}, "BEB_rate_coefficient_for_Maxwellian_electrons_m³_per_s": {"kT = 2 eV": {"value": 9.5e-16, "with_the_methods'_highest_and_lowest_ionisation_energies": [9.3e-16, 1e-15]}, "kT = 3 eV": {"value": 5.1e-15, "with_the_methods'_highest_and_lowest_ionisation_energies": [5e-15, 5.2e-15]}, "kT = 5 eV": {"value": 2.5e-14, "with_the_methods'_highest_and_lowest_ionisation_energies": [2.5e-14, 2.5e-14]}, "kT = 10 eV": {"value": 1.1e-13, "with_the_methods'_highest_and_lowest_ionisation_energies": [1.1e-13, 1.1e-13]}}, "on_G₀W₀'s_levels": {"G₀W₀_levels_[binding_eV,kinetic_eV,electrons,make-up]": [[6.3, 47.3, 1, "70% C 2p, 25% Pd 4d"], [8.2, 70.1, 1, "80% Pd 4d"], [8.5, 75.9, 2, "90% Pd 4d"], [8.7, 78.4, 3, "95% Pd 4d"], [8.9, 59.8, 1, "64% Pd 4d, 35% C 2p"], [9.0, 77.3, 2, "94% Pd 4d"], [10.2, 62.8, 1, "66% Pd 4d, 32% C 2p"], [11.4, 34.4, 1, "74% C 2p"], [11.7, 32.1, 1, "75% C 2p"], [13.3, 33.1, 4, "61% C 2p, 30% H 1s"], [14.7, 32.2, 2, "70% C 2p, 24% H 1s"], [16.2, 28.8, 2, "62% C 2p, 26% H 1s"], [18.5, 33.3, 2, "36% C 2p, 33% H 1s"], [21.5, 39.0, 2, "48% C 2s, 24% C 2p"], [25.0, 40.4, 2, "66% C 2s"], [58.9, 70.6, 6, "100% Pd 4p", "DFT's"], [94.1, 45.2, 2, "99% Pd 4s", "DFT's"], [279.5, 435.5, 6, "99% C 1s", "DFT's"]], "BEB_cross_section_Å²": {"8 eV": 0.251, "10 eV": 1.16, "12 eV": 2.45, "15 eV": 4.59, "20 eV": 8.0, "30 eV": 12.5, "50 eV": 16.0, "70 eV": 16.6, "100 eV": 16.1, "200 eV": 12.9, "500 eV": 7.67, "1000 eV": 4.67}, "its_peak": {"eV": 72, "Å²": 16.6}, "BEB_rate_coefficient_for_Maxwellian_electrons_m³_per_s": {"kT = 2 eV": 1.4e-15, "kT = 3 eV": 7.3e-15, "kT = 5 eV": 3.4e-14, "kT = 10 eV": 1.4e-13}, "agreement": "Its first level, at 6.32 eV, is 2% below ωB97M-V's vertical ionisation energy. Its peak is 19% above that on Hartree–Fock's levels, and its rate at kT = 3 eV is 45% above theirs."}, "in_ωB97M-V": {"dipole_moment_D": 1.15, "mean_polarisability_Å³": 10.5}, "atoms_in_ωB97X-D3(BJ)_Å": "Pd 0.000 0.000 0.000; C 0.589 1.592 1.477; C 1.657 1.119 0.688; C 1.711 1.279 -0.711; H -0.013 2.430 1.137; H 0.576 1.387 2.540; H 2.408 0.492 1.163; H 1.180 2.096 -1.189; H 2.530 0.841 -1.269", "run_times": ["ωB97X-D3(BJ) relaxations of a neutral species, with its vibrations, and its single points in four functionals and with spin–orbit coupling, and its ions at that structure, its Hartree–Fock orbitals and its dipole in small fields, in PySCF (9 atoms): 984 s on 4 vCPUs (AMD EPYC).", "ωB97X-D3(BJ) single points of a neutral and its cation, with the neutral's Hartree–Fock orbitals and G0W0 levels, in PySCF (9 atoms): 51 s on 4 vCPUs (AMD EPYC)."]}